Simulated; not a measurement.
{"formula": "CaAl2O4", "space_group": "P2_1/c", "property": "point defect", "of": {"defect": "Ca on Al's site", "site": ["Al", "4e", 0.304, 0.0976, 0.8901]}, "method": {"name": "r²SCAN supercell at one k-point, searched from several starting structures in PBEsol, relaxed in VASP, given its energies by single points in our DFT code, corrected for its size, and set against HSE06's band edges", "program": "VASP 6.6.1 for the supercells' structures, with our DFT code for their energies, our DFT code for the band edges and the permittivity, and pydefect 0.10.1 for the correction", "known_error": "This sort of defect wasn't checked systematically, but donors' levels deeper than 0.1 eV were 0.4 eV from measured ones on average, and anion vacancies' 0.6 eV; formation energies were 0.5 eV off for Schottky and Frenkel pairs, nearly all in halides, and a like calculation of neutral oxygen vacancies was 0.8 eV off. All those tests but the oxygen vacancies' had VASP's energies for the supercells, and not our DFT code's. The cells weren't relaxed again in our DFT code, which would usually change the energies only slightly. A capture's relaxation and emission peak are more sensitive to that."}, "notes": ["This Ca has no valence electron left to give once the defect's charge is −1, so at +1 the further holes are on the host's atoms, some of which may have formed a new bond. Only the nearest neighbours are listed, so longer bonds may be left out. HSE06 often makes so wide a gap too narrow, by a few tenths of an eV or, in the widest, by over 2 eV, so levels may lie further from one edge or both than is given, and one just inside the true gap may be missed. The edges' error also passes into the formation energies of charged states, and of those with a shallow or localised carrier.", "The remaining notes are on the crystal's structure and ground state.", "The measured crystal that matches it was made under high pressure, and may be only metastable at normal pressure.", "A real form can lie above another if it is made at high pressure or temperature. DFT can also misrank two forms, as r²SCAN puts rutile above anatase, and hcp Co above bcc.", "The gap in r²SCAN is typically 20 to 30% too narrow, by our tests."], "caution": "Some of these results are doubtful; see the notes after them.", "values": {"host_band_gap_eV": 6.26, "stable_charges": [1, -1], "transition_levels": [{"charges": "+1/-1", "above_valence_band_eV": 1.9, "below_conduction_band_eV": 4.36}], "formation_energy_with_fermi_level_at_valence_band_top_eV": {"+1": 1.25, "0": 3.4, "-1": 5.04}, "formation_energy_with_fermi_level_in_mid_gap_eV": 1.91, "growth_for_these_energies": {"favours_the_defect": "most", "chemical_potentials_from_elements_at_0_K_eV": {"Ca": -5.5, "Al": -6.66}, "in_equilibrium_with": ["O₂ gas at 1000 K and 1 bar", "solid Ca₅Al₆O₁₄ from the Materials Project"]}, "opposite_growth": {"chemical_potentials_from_elements_at_0_K_eV": {"Ca": -1.1, "Al": 0.0}, "in_equilibrium_with": ["elemental Al", "solid CaAl₄O₇ from the Materials Project"], "adds_to_formation_energy_eV": 2.26}, "capture_of_a_carrier": {"charge_before": 0, "captures": "electron", "zero_phonon_line_eV": 4.61, "relaxation_energy_eV": 1.58, "mean_phonon_energy_meV": 60, "huang_rhys_factor": 26.3, "classical_barrier_to_nonradiative_capture_eV": 1.46, "emission_peak_if_radiative_eV": 3.04, "emission_width_at_300_K_eV": 0.8}}, "structure": {"cell": {"a": 7.937, "b": 8.604, "c": 10.274, "beta": 94.99}, "sites": [["Ca", "4e", 0.0008, 0.2141, 0.128], ["Ca", "4e", 0.4653, 0.2413, 0.1461], ["Al", "4e", 0.1787, 0.5559, 0.1388], ["Al", "4e", 0.2255, 0.0591, 0.3682], ["Al", "4e", 0.2934, 0.6081, 0.6162], ["Al", "4e", 0.304, 0.0976, 0.8901], ["O", "4e", 0.0212, 0.5156, 0.8301], ["O", "4e", 0.151, 0.7424, 0.0726], ["O", "4e", 0.2147, 0.0654, 0.0393], ["O", "4e", 0.23, 0.2442, 0.2921], ["O", "4e", 0.2712, 0.0777, 0.5376], ["O", "4e", 0.2844, 0.5752, 0.2974], ["O", "4e", 0.3495, 0.5665, 0.7824], ["O", "4e", 0.4886, 0.6578, 0.5612]], "relaxed_in": "r²SCAN", "starting_structure": "a measured one from the Crystallography Open Database"}, "ground_state": {"method": "r²SCAN", "program": "our DFT code", "energy_above_hull_meV_per_atom": 10, "magnetic_order": "none"}, "notes_on_the_results": {"notes": ["Charges from +3 to −1 were calculated, in a supercell of 112 atoms whose images lie 11.7 Å apart. There, at one mean-value k-point, away from Γ, VASP relaxed 16 defect structures with PBEsol, and then, with r²SCAN, the best at each charge that the defect held. A relaxation stops, often at its first step in the second functional, once it is predicted to gain under 4 meV more in the first or 8 meV in the second, and that gain is counted. One that runs out of steps may have up to 50 meV left. The size correction (after Kumagai and Oba) uses a static permittivity of 7.9 to 11.0 by axis. Of three sites it is on the one that is lowest at a charge of −1, by 0.02 and 0.04 eV in PBEsol. Its other charges were started only there, and on another site its levels may differ. Of the four sites that Al has, only three were calculated.", "Aligned by the mean electrostatic potential, HSE06's valence-band top lies 0.82 eV below r²SCAN's, and its conduction-band bottom 0.19 eV above r²SCAN's, whose gap is 5.26 eV with the supercell's settings. Unless it is said below, a deep level stays put while those edges move, so its depth changes by that edge's shift.", "The formation energies and levels are from single points in our DFT code with r²SCAN, at the same k-point, on the structures that VASP relaxed: the perfect cell's and the defect's at charges of +2, +1, 0 and −1. The elements' energies are our DFT code's too, as the chemical potentials are. The structures, the spins, the orbitals that decide which states count and the relaxation that follows a capture are VASP's. So are r²SCAN's own gap and band edges above.", "The level (+1/−1) takes more than one electron at once (negative U), and there the charge 0 lies 0.25 eV higher.", "At a charge of −1, it has 4 O at 2.17 to 2.22 Å, where Al had 4 O at 1.76 Å. At a charge of +1, it has 6 O at 2.15 to 2.58 Å, where Al had 4 O at 1.76 Å (of which 1 O is now 2.66 Å away), and lies 1.3 Å off the site, and 2 O atoms have moved 1.1 to 1.4 Å off their sites.", "At a charge of 0 the defect can capture an electron from the conduction-band bottom, which frees 4.61 eV. The atoms then move, by 3.9 amu^½ Å in mass-weighted distance, and give 1.58 eV to phonons, so the emission peaks at 3.04 eV. Of that relaxation, 0.40 eV is the correction for the cell's size, mostly for the ions' polarisation beyond it. The motion and its forces are only those within the cell. By the forces that set off that motion, the phonons' mean energy is 60 meV, and so the Huang–Rhys factor is 26. That makes the band 0.72 eV wide at half its height in the cold, and 0.80 eV at 300 K. The two states' parabolas cross 1.5 eV up, which is the classical barrier to capture without light. Any error in HSE06's gap passes into these energies. This capture is at the level (0/−1), 1.64 eV above the valence-band top and 4.61 eV below the conduction-band bottom. That isn't among the levels above, since the state at a charge of 0 misses being stable by 0.25 eV where it comes nearest. In that state, with one unpaired electron and 86% of the atoms' spin on two O, it has 4 O at 2.12 to 2.27 Å, where Al had 4 O at 1.76 Å, and lies 0.3 Å off the site. Stiff modes rule the phonons' mean energy, so the Huang–Rhys factor is a lower bound. In our tests in GaN, this method's emission peaks were 0.15 to 0.9 eV too low.", "These numbers aren't settled, and are only for information. With the Fermi level at the valence-band top, the formation energy came out at 1.40 eV at a charge of +2.", "O₂ is taken as no richer than at 1000 K and 1 bar, and all else is at 0 K. With the Fermi level less than 1.22 eV below the conduction-band bottom its energy is below zero, so it would form until it had pushed the Fermi level back.", "The remaining notes are on the crystal's structure and ground state.", "The crystal lies 10 meV per atom above another structure of this formula, one from the Materials Project in space group P2_1/m."]}, "run_times": {"this_property": ["Our DFT code, r²SCAN single point (56 atoms, 18 k-points): 10 s on 16 vCPUs (AMD EPYC).", "Our DFT code, r²SCAN single point, 5 runs (112 atoms, 1 k-point): from 68 s (charged cell) to 3.7 min (spin-polarised, charged cell) on 4 vCPUs (Intel Xeon), summing to 11 min.", "Our DFT code, HSE06 single point with band energies (56 atoms, 8 k-points, bands at 2 k-points): 3.9 min on 16 vCPUs (AMD EPYC).", "Our DFT code, r²SCAN single point with band energies (56 atoms, 36 k-points, bands at 4 k-points): 15 s on 16 vCPUs (AMD EPYC).", "Our DFT code, r²SCAN DFPT Γ-point phonons, permittivity and Born charges with their ground state (56 atoms, 18 k-points, further k-points of its own for the field's response): 2.3 min on 16 vCPUs (AMD EPYC).", "pydefect, finite-size charge corrections, 18 runs: 2 to 3 s each on 4 vCPUs, summing to 44 s.", "Its runs, timed or not, include those on the perfect crystal, and any on an element, but not those behind its hull of competing phases."]}}